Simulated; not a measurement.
{"formula": "YSc3Pd4", "space_group": "P4/mmm", "property": "relaxed structure and formation energy", "method": {"name": "r²SCAN", "program": "dft", "known_error": "On alloys and other crystals with few anions or none in our tests, it missed measured formation enthalpies by 0.05 eV per atom and volumes by 1.5% on average. Its competing phases and elements may have used any of our builds. Put on one zero, their energies agreed within 0.13 meV per atom in nine of ten, but about one magnetic run in fifty ended in another state."}, "notes": ["A learned potential took the relaxation's first steps, and DFT finished it. No distortion of lower symmetry was looked for, except any that an order of spins or orbitals brings, so the crystal may be unstable against one.", "The hull is built from a list of measured and predicted phases of these elements, in the same method. Most of those were relaxed by a learned potential and then loosely by DFT, which in a few left the potential's cell as it was.", "In our tests the cohesive energies of 22 transition metals missed by 0.4 eV per atom on average, and a compound carries its elements' errors in proportion.", "The states at the Fermi level are averaged over about 0.1 eV.", "A label such as Sc1 counts that element's sites, in the structure's order.", "The formation energy is relative to hcp Y (ferromagnetic in r²SCAN, unlike the real metal; the moments lower that metal by about 40 meV per Y atom), hcp Sc (ferromagnetic in r²SCAN, unlike the real metal; the moments lower that metal by about 40 meV per Sc atom) and fcc Pd (ferromagnetic in r²SCAN, unlike the real metal; the moments lower that metal by about 10 meV per Pd atom).", "Our list of phases has no other structure of this formula, so none was compared."], "values": {"formation_energy_eV_per_atom": -0.884, "energy_above_hull_meV_per_atom": 27, "cohesive_energy_eV_per_atom": 4.96, "band_gap_eV": 0.0, "states_at_fermi_level_per_eV_per_atom": 0.59, "unenhanced_sommerfeld_coefficient_mJ_per_K2_per_mol_of_atoms": 1.4, "density_g_per_cm3": 7.18, "volume_Å3_per_atom": 18.76, "magnetic_order": "none", "dimensions_of_bonding": 3, "is_polar": false, "nearest_neighbours_Å": {"Sc–Pd": 2.85, "Y–Pd": 2.95}, "neighbours": {"Y": "8 Pd at 2.95 Å and 6 Sc at 3.35 Å", "Sc1": "8 Pd at 2.85 Å, 4 Sc at 3.35 Å and 2 Y at 3.35 Å", "Sc2": "8 Pd at 2.95 Å, 4 Y at 3.35 Å and 2 Sc at 3.35 Å", "Sc3": "8 Pd at 2.85 Å and 6 Sc at 3.35 Å", "Pd": "6 Sc (4 at 2.85 and 2 at 2.95 Å), 2 Y at 2.95 Å and 5 Pd (1 at 3.17 and 4 at 3.35 Å)"}, "lowest_mixture_of_other_formulas": [{"formula": "ScPd", "space_group": "Pm-3m", "share_of_atoms": 0.75, "formation_energy_eV_per_atom": -0.908, "structure_is_from": "the Materials Project"}, {"formula": "YPd", "space_group": "Cmcm", "share_of_atoms": 0.25, "formation_energy_eV_per_atom": -0.921, "structure_is_from": "the Materials Project"}], "energy_above_that_mixture_meV_per_atom": 27}, "structure": {"cell": {"a": 4.734, "c": 6.697}, "sites": [["Y", "1a", 0, 0, 0], ["Sc", "1b", 0, 0, 0.5], ["Sc", "1c", 0.5, 0.5, 0], ["Sc", "1d", 0.5, 0.5, 0.5], ["Pd", "4i", 0, 0.5, 0.2636]], "relaxed_in": "r²SCAN", "before_relaxation": {"source": "a calculated one from the Alexandria database", "space_group": "P4/mmm", "cell": {"a": 4.808, "c": 6.595}, "sites": [["Y", "1a", 0, 0, 0], ["Sc", "1b", 0, 0, 0.5], ["Sc", "1c", 0.5, 0.5, 0], ["Sc", "1d", 0.5, 0.5, 0.5], ["Pd", "4i", 0, 0.5, 0.262]]}}, "notes_on_the_results": {"notes": ["The relaxed crystal is itself among the listed phases, one from Alexandria.", "No lower state came from starting with parallel or opposed spins."]}, "run_times": {"relaxation_and_ground_state": ["The learned potential PET-MAD, first guess at the structure, which DFT may not use (8 atoms): 10 s on 4 vCPUs (Intel Xeon).", "r²SCAN single point, 9 runs (8 atoms): from 7 s (216 k-points, light settings) to 24 s (576 k-points) on 4 vCPUs, summing to 1.9 min.", "r²SCAN single point, 2 runs (16 atoms, 108 k-points, spin-polarised, light settings): 12 to 14 s each on 16 vCPUs (AMD EPYC).", "r²SCAN relaxation (8 atoms, 256 k-points, 4 steps): 11 s on 4 vCPUs (AMD EPYC).", "r²SCAN relaxation (8 atoms, 576 k-points, 4 steps): 10 s on 16 vCPUs (AMD EPYC).", "r²SCAN single point with band energies (8 atoms, 294 k-points, bands at 157 k-points): 20 s on 4 vCPUs (Intel Xeon).", "Together these used 20 vCPU-minutes."]}}